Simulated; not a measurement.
{"film": "Mo5Si3", "face": "Mo₅Si₃(110)", "precursor": "MoF6", "co_reactants": ["SiH2Cl2"], "about": "A calculated cycle of thermal atomic layer deposition (ALD), in growth on one face of the film itself, so it says nothing of nucleation on another material. Its values are calculated, and use a measurement only where they say so. The precursor and the process may never have been tried, and volatility wasn't calculated. * marks an adsorbed species, (g) a gas and (s) a solid. Formulas show which atoms are joined, and no multiple bonds.", "caveat": "In rev-vdW-DF2's tests of this slab with Cl, CO and an adatom, a finer k-mesh than the energies' moved an energy of adsorption by up to 0.01 eV (0.7%), a wider cell (where the site was the same) by 0.010 eV (0.5%), and more held layers by 0.11 eV (5.8%), where the percentages are of those energies' mean size.", "series": ["Thermal ALD on Mo₅Si₃(110) with SiH2Cl2, in which the metal's precursor changes", "Thermal ALD on Mo₅Si₃(110) from MoF6, in which the co-reactant changes", "Thermal ALD from MoF6 and SiH2Cl2, in which the film or its face changes"], "conditions": "MoF6 at 10 Pa for 2 s, then SiH2Cl2 at 100 Pa for 10 s, each followed by 5 s in vacuum.", "method": {"slab": "The slab was cut from the crystal at rev-vdW-DF2's lattice (a = 9.661, c = 4.905 Å), and is 6.8 Å thick, with its lowest 39% of atoms held and Si outermost. In rev-vdW-DF2 it had the lowest surface energy of 18 endings of 3 low-index faces that aren't polar, each in its smallest cell, at chemical potentials midway between those of the film's equilibria with its two neighbouring solids.", "dft": "Plane-wave PAW DFT in our DFT code. Each adsorbed fragment and each step was calculated alone on a slab about 11 to 14 Å wide. Learned potentials proposed poses and paths, and rev-vdW-DF2 gave the structures and the adsorbates' harmonic vibrations. r²SCAN+rVV10, optB88-vdW and RPBE are single points on those. optB88-vdW is close kin to rev-vdW-DF2, so their agreement shows little. RPBE has no dispersion, and can leave a molecule unbound on those structures, which acts as a false barrier to its landing, so its kinetics means little for bulky precursors.", "network": "The steps were listed by rule: the loss of each ligand, the scissions of small fragments, chosen transfers of H and of ligands, and the ways to volatile products. A step outside that list may be faster. A metal complex or silane that any of our cycles doses is taken only in the pose in which it lands, even where a step makes it on the face. Some have a form that is lower by 0.2 to about 2 eV, so such a step can be far too slow.", "rates": "Harmonic transition-state theory, on the adsorbates' own modes less a saddle's lowest, with those under 50 cm⁻¹ raised to that, and ideal gases with their full entropy. There's no tunnelling, and equivalent paths count once. Diffusion and a molecule's landing in its adsorbed state are assumed to have no barrier. An atom joins or leaves a solid, with no barrier, as a bare adatom. On a flat face a lone one usually lies well above the solid, so the last ligand may leave more easily at a real step or island. A metal atom can also do so with one of the face's O, as at a kink, and in a further run with one halogen. Either can give etching, which may or may not be real. Where DFT's layers of a compound film's own elements, or of Al or Zn, gather into islands, atoms also pass straight between those and the solids, which can speed etching as well as growth, though a step's values are a lone adatom's. Other atoms first have to leave theirs.", "simulation": "Our own mean-field rate equations, with 15 sites a nm² and nothing fitted to measurements, ran from the clean face for up to 100 cycles. Residues can go on building up for thousands, so even a growth that isn't marked as still changing may later fall, or stop. By-products never return, one with a metal, Si or B but no C or H leaves no faster than its vapour pressure in that functional allows (where it isn't also a reactant, and the calculated solids and 100 Pa of O2 can make it up; RPBE's is often many powers of ten above the others', and can give false etching), and the face keeps its structure. In a cycle, residues stay on top and block the face, and a solid that their chemical potentials favour is only noted. The precursor was also run by itself, on the steps that all its cycles on this face share, and once more with its metal's carbides, nitrides, oxides and phosphides free to grow and one atomic layer of the film within reach. Any carbon of its own can also become graphite, with no barrier, in a third such run, and in no other. In those three its own O, and its N except on a nitride, are crowded as its other fragments are. No other solid has a surface of its own, so the model can miss the growth of an oxide that ends a real window. The cycles ended sooner only where they repeated exactly, or were very slow to integrate. Any others are marked as still changing if their deposit varied by over 5% plus 0.005 atoms a nm² in the last 30, unless they swing. A swing's mean can depend on the time steps. The metal and each calculated compound of the film's two elements can grow, with no barrier to nucleation or to mixing, though a bare metal atom reaches a compound only through its pure solid, and one atomic layer of the earlier film can react in each cycle, or in the whole of a reactant's run by itself. Many windows rest on that depth. Si or B that nothing takes up stays adsorbed, so its dose limits itself by assumption. Bare foreign adatoms that are under 1e-20 a site name no solid, unless the face also holds islands of them, or bare carbon chains.", "crowding": "A fragment's binding weakens as in DFT's layers of it, or of one with the same two or more atoms other than H, and steeply beyond the densest, which a small cell can make too sharp for a large ligand. Any other, and NH3, is raised by the layer's spreading pressure times its van der Waals footprint, and if it's volatile by at most its binding. Any attraction in DFT's layers is left out, unless single atoms gather into islands. A gas with a calculated vapour pressure counts as volatile above 1e-4 Pa, a sharp switch that can itself start or stop the growth. Only this cycle's own layers lend their curves, so another cycle on this face may crowd the same fragment differently. A molecule that may lie on top of the layer takes almost no room, so one that evaporates slowly can pile up past a layer. A metal complex's saddle is raised as its reactants are, and any other by the mean of its two sides. There are no hydrogen bonds between unlike species, so NH3 and H2O are hindered too much. In 5678 of our rev-vdW-DF2 calculations of a fragment or a saddle in a layer of another, made after this rule was chosen, the mean rise was 0.52 eV, and 0.80 eV by this rule, whose mean error was 0.50 eV (77% of the rises' mean size). 40% of those layers were of O, CO, Cl or F, and 75% on pure metals. A full layer can jam, since a step's products need their whole size in it, which can give a false lack of growth. Growth can be very sensitive to those sizes: making one residue 7% smaller cut one cycle's a hundredfold, and giving fragments that differ only in H their own sizes, in place of one, moved some onsets by over 200 K, in several functionals alike. The model also assumes that H crowds only H, that bare metal atoms crowd only each other, that a co-reactant's own O, N, halogen, Si, B, Al or Zn species crowd only each other (but for O beside a halide or oxide precursor), and that all the rest crowd each other. In DFT's layers those groups do crowd each other. The assumption stands in for a real layer's defects and for reactions on top of it, so the groups' amounts can add up to more than a real face holds. One further run has a single group."}, "checks_against_measurements": ["This model missed our pass mark against published processes (70% of each outcome right, and temperatures within 50 K, better than guessing their median and 75% in order). So did an earlier version, whose cases guided its changes. It ran at its own doses, on flat faces, and is fitted to no case, but wasn't built blind to any. Growth counted, self-limited or not, at any temperature that the paper tried, unless one foreign solid stayed favoured. The figures are rev-vdW-DF2's. Its new cases are too few for a pass. Of 6 processes that grew the metal, it grew it in 3, but all of those are just old cases with one more dose. In 6 that grew an oxide or a nitride, it grew no metal, but nothing else either. For 7 precursors, its temperatures of decomposition were a mean 219 K from the published ones (42% of the absolute temperature; +162 K with its sign), or 120 K (23%; +40 K) if their carbon can become graphite, against 85 K for guessing their median. Many of the published ones are only upper bounds, and one is disputed. On the old cases, which are no test of the changes, it grew the metal in 19 of the 24 that did (RPBE in 4, and rev-vdW-DF2 in 2 if every adsorbate crowds every other), and wrongly in 3 of the 11 that didn't. It was off by 78 K (16%; +58 K) in 18 lowest reported temperatures of growth, against 47 K for guessing, and by 267 K (50%; +255 K) in 8 of decomposition, or 126 K (24%; +37 K) with graphite, against 86 K. Temperatures outside 50 to 650 °C count as those ends, and without graphite 9 of the 15 precursors didn't decompose below 650 °C. Most of the processes that grew the metal burn the ligands of Ru, Rh or Ir, and none confirms the model's growth from a chloride, or of a silicide or an aluminide.", "The model also missed our pass mark on published processes for Co, Cu, Ni, Pt, W and four nitrides, with no silicide or aluminide among them. They were listed beforehand, but the model was then changed after runs on closely related cycles, and a few weren't calculated. In rev-vdW-DF2 it grew the metal in 13 of 15 that did (7 if every adsorbate crowds every other, and 4 in RPBE), though two of those were only a Cu precursor's own decomposition. The count stayed at 13 until more of nitrogen's steps were added, which made it 14, but that came after these results had been seen, so the gain is no test. It grew the metal in just 2 of 12 more that had been set aside as poorer tests. It grew a conducting nitride in 2 of 10 that did, and only from 450 °C. Of 28 that gave an oxide, another nitride or nothing, it wrongly grew the conductor in 11 (4 with that crowding), and nothing in 14. With O₂ or O₃ as the only co-reactant, all 12 processes of Co, Cu, Ni and W really gave oxides, but it gave the metal in 7. It was off by a mean 122 K (23% of the absolute temperature; +89 K with its sign) in 11 lowest reported temperatures of growth, most of all on the nitrides, against 79 K for guessing their median. In 11 temperatures of decomposition, many only bounds and none on Cu or Ni, it was off by 264 K (51%; +264 K), or 135 K (26%; +84 K) with graphite, against 66 K. Those figures count as 650 °C the 2 that didn't grow below that, and the 7 that didn't decompose (1 with graphite).", "Against the tabulated enthalpies of 26 whole reactions of 12 precursors (halides, carbonyls and RuO₄), for each molecule of precursor, the mean absolute error was 1.57 eV (47% of the mean size) in rev-vdW-DF2, 1.59 (47%) in r²SCAN+rVV10, 1.94 (57%) in optB88-vdW and 1.76 (52%) in RPBE. Every one was too far uphill in every method, so the methods' spread doesn't show this error. VASP repeated three of them in all but RPBE, and was a further 0.05 to 0.36 eV uphill (2% to 13% of the error). In rev-vdW-DF2, 93 differences between them of over 0.3 eV (5.1 on average) were 15% off, and 95% had the right sign. So rev-vdW-DF2 missed our pass mark (0.5 eV and 15%). For 3 that burn two precursors' ligands, the mean absolute error was 5.53 eV (8.9% of the mean size) in rev-vdW-DF2, 4.46 (7.1%) in r²SCAN+rVV10, 5.67 (9.1%) in optB88-vdW and 4.88 (7.8%) in RPBE. So rev-vdW-DF2 missed our pass mark (the same).", "Against 15 barriers of small molecules on Ru, Rh, Ir and NiAl, derived from measurements (three are those of functionals that match molecular beams, one of them RPBE), the mean absolute error was 0.41 eV (46% of the mean size) in rev-vdW-DF2, 0.50 (55%) in r²SCAN+rVV10, 0.35 (39%) in optB88-vdW and 0.16 (18%) in RPBE. On average rev-vdW-DF2 put the 7 from the gas 0.56 eV (77%) too low, the 5 splittings on the surface 0.29 eV (31%) too low and the 3 recombinations 0.28 eV (22%) too high. In rev-vdW-DF2, 29 differences between them of over 0.2 eV (0.87 on average) were 58% off, and 86% had the right sign. So rev-vdW-DF2 missed our pass mark (0.2 eV and 25%, with differences under 50% off and 85% right in sign). RPBE met it. Trends between faces are barely tested. No measured case had a halogen, a precursor or a large ligand, or was on Mo or a silicide.", "Against 9 binding energies of H, O and small molecules on Ru, Rh and Ir, derived from measurements, the mean absolute error was 0.33 eV (29% of the mean size) in rev-vdW-DF2, 0.49 (43%) in r²SCAN+rVV10, 0.33 (29%) in optB88-vdW and 0.29 (25%) in RPBE. In rev-vdW-DF2, all of them were too strong. RPBE's error is mostly that of NH₃ and two alkanes, which it binds too weakly or not at all. In rev-vdW-DF2, 7 differences between them of over 0.2 eV (0.61 on average) were 25% off, and 100% had the right sign. So rev-vdW-DF2 missed our pass mark (0.2 eV and 25%, with differences under 50% off and 85% right in sign). Trends between faces are barely tested. No measured case had a halogen, a precursor or a large ligand, or was on Mo or a compound."], "this_network": {"fragments": 50, "steps": {"with a saddle": 66, "with no saddle on their lowest proposed path": 1, "with an estimated top": 1, "dropped, since a fragment of theirs falls apart by itself": 2}, "layers": 9}, "how_steps_are_given": "Each functional's list is the reaction energy and the barrier (electronic, in eV), and log10 of the rate constant per second at 200, 300 and 400 °C. All are for the bare face, and count from reactants that lie apart, so crowding changes them. A rate is the constant times each reactant's coverage, and a landing's is for one site at its dose's pressure. The bonds and the prefactor are rev-vdW-DF2's, and the prefactor goes with the electronic barrier at 300 °C. The lists of fastest steps rank only scissions, chosen transfers and desorption, and not additions or most other reverse steps, which may be faster.", "cycle": {"simulation": "rev-vdW-DF2's at 350 °C", "outcome": "self-limited growth, off the film's composition; a dose converts or removes nearly all of the main solid within reach, so the amounts may depend on that assumed depth", "its last cycle's balance for each Mo atom, to two figures, without traces but with side reactions, which an endless supply of gas can make huge": "10 MoF6(g) + 84000 SiH2Cl2(g) → MoSi2(s) + 9.2 MoF5(g) + 0.28 MoF4(g) + 3.6 SiF4(g) + 27 SiHCl3(g) + 0.12 SiHF3(g) + 84000 SiCl2(g) + 0.38 SiF2(g) + 15 SiH3Cl(g) + 84000 H2(g) + 0.24 HCl(g)", "route": "One closed route along that cycle's net flows, for one unit of MoSi2. Others run beside it, so its net reaction needn't be the balance.", "net": {"reaction": "MoF6(g) + 21/2 SiH2Cl2(g) → MoSi2(s) + 3/2 SiF4(g) + 7 SiHCl3(g) + 7 H2(g)", "electronic energy, and free energy at 200, 300 and 400 °C with each gas at 1 bar, in eV": {"rev-vdW-DF2": [-8.34, -10.02, -10.32, -10.64], "r²SCAN+rVV10": [-8.89, -10.58, -10.88, -11.19], "optB88-vdW": [-7.73, -9.42, -9.72, -10.03], "RPBE": [-7.24, -8.93, -9.22, -9.54]}, "agreement": "The functionals agree on the sign at 300 °C, where they differ by up to 1.66 eV, or 17% of its mean size.", "by_other_methods": {"about": "Enthalpy at 298 K, partly from measurement. The gases and the solid's free atoms are in each method, in Gaussians, with rev-vdW-DF2's vibrations. The atoms condense by their elements' measured enthalpies of sublimation (CRC Handbook, 2000), and a compound forms from its elements in rev-vdW-DF2. It has no spin–orbit coupling, whose lowering of a heavy atom would put deposition further downhill. No rate or simulation uses it. Against the tabulated enthalpies of 12 reductions of gaseous halides and oxides by H₂, the mean absolute error was 0.46 eV (20% of the mean size) in ωB97M-V, 0.55 (23%) in ωB97M(2) and 0.35 (15%) in CCSD(T). So ωB97M-V missed our pass mark (0.5 eV and 15%). On the 26 reactions by which the slabs' methods were checked, the mean absolute error was 0.72 eV (21% of the mean size) in ωB97M-V, 0.85 (25%) in ωB97M(2) and 0.32 (9.4%) in CCSD(T). On the 3 that burn ligands, the mean absolute error was 1.68 eV (2.7% of the mean size) in ωB97M-V, 1.68 (2.7%) in ωB97M(2) and 0.32 (2.1%) in CCSD(T) (on the 1 that gave a value). No scored case had Rh or Ir.", "enthalpy_at_25_°C_eV": {"CCSD(T)": -11.54, "ωB97M-V": -10.68, "ωB97M(2)": -10.29}}}, "doses": [{"dose": "MoF6", "sum": "MoF6(g) + 3/2 Si* → Mo(s) + 3/2 SiF4(g)", "steps": [{"step": "MoF6(g) → MoF6*", "rev-vdW-DF2": [-1.53, 0.0, 3.7, 3.7, 3.7], "r²SCAN+rVV10": [-2.25, 0.0, 3.7, 3.7, 3.7], "optB88-vdW": [-1.74, 0.0, 3.7, 3.7, 3.7], "RPBE": [-0.79, 0.0, 3.7, 3.7, 3.7]}, {"step": "MoF6* → MoF5* + F*", "note": "In DFT further bonds parted beyond its top.", "rev-vdW-DF2": [-1.41, 0.47, 7.6, 8.5, 9.1], "r²SCAN+rVV10": [-1.17, 0.57, 6.5, 7.6, 8.3], "optB88-vdW": [-1.34, 0.46, 7.8, 8.6, 9.2], "RPBE": [-0.85, 0.59, 6.3, 7.4, 8.2], "bonds_at_the_saddle": "Mo–F 3.65 Å", "log10_prefactor": 12.6}, {"step": "MoF5* → MoF4* + F*", "rev-vdW-DF2": [-0.16, 0.04, 12.3, 12.4, 12.4], "r²SCAN+rVV10": [-0.06, 0.06, 12.1, 12.2, 12.3], "optB88-vdW": [-0.16, 0.04, 12.3, 12.4, 12.4], "RPBE": [-0.35, 0.0, 12.8, 12.8, 12.8], "bonds_at_the_saddle": "Mo–F 2.65 Å", "log10_prefactor": 12.7}, {"step": "MoF4* → MoF3* + F*", "note": "In DFT further bonds parted beyond its top.", "rev-vdW-DF2": [-0.81, 0.2, 10.4, 10.7, 11.0], "r²SCAN+rVV10": [-0.93, 0.06, 11.9, 12.0, 12.0], "optB88-vdW": [-0.73, 0.26, 9.8, 10.2, 10.6], "RPBE": [-0.84, 0.2, 10.4, 10.7, 11.0], "bonds_at_the_saddle": "Mo–F 2.32 Å", "log10_prefactor": 12.5}, {"step": "MoF3* → MoF2* + F*", "rev-vdW-DF2": [-0.34, 0.21, 10.9, 11.3, 11.6], "r²SCAN+rVV10": [-0.32, 0.19, 11.1, 11.4, 11.7], "optB88-vdW": [-0.32, 0.19, 11.1, 11.4, 11.7], "RPBE": [-0.53, 0.17, 11.3, 11.6, 11.8], "bonds_at_the_saddle": "Mo–F 2.38 Å", "log10_prefactor": 13.1}, {"step": "MoF2* → MoF* + F*", "note": "Its lowest proposed path had no saddle. Any further barrier is the height of a pose on that path over the lowest one.", "rev-vdW-DF2": [-0.46, 0.04, 12.3, 12.4, 12.4], "r²SCAN+rVV10": [-0.46, 0.03, 12.3, 12.4, 12.4], "optB88-vdW": [-0.43, 0.05, 12.2, 12.3, 12.3], "RPBE": [-0.61, 0.03, 12.4, 12.4, 12.5], "log10_prefactor": 12.7}, {"step": "MoF* → Mo* + F*", "rev-vdW-DF2": [0.84, 1.42, -2.7, -0.1, 1.8], "r²SCAN+rVV10": [0.84, 1.46, -3.2, -0.4, 1.5], "optB88-vdW": [0.85, 1.41, -2.6, 0.0, 1.8], "RPBE": [0.9, 1.64, -5.0, -2.0, 0.1], "bonds_at_the_saddle": "Mo–F 4.12 Å", "log10_prefactor": 12.4}, {"step": "Si* + F* → SiF*", "times": "3/2", "rev-vdW-DF2": [-0.5, 0.59, 6.4, 7.5, 8.2], "r²SCAN+rVV10": [-0.5, 0.8, 4.2, 5.7, 6.7], "optB88-vdW": [-0.55, 0.52, 7.2, 8.1, 8.8], "RPBE": [-0.45, 0.83, 3.8, 5.4, 6.5], "bonds_at_the_saddle": "F–Si 2.04 Å", "log10_prefactor": 12.7}, {"step": "SiF* + F* → SiF2*", "times": "3/2", "rev-vdW-DF2": [-0.5, 0.43, 7.5, 8.3, 8.9], "r²SCAN+rVV10": [-0.52, 0.51, 6.7, 7.7, 8.3], "optB88-vdW": [-0.54, 0.41, 7.7, 8.5, 9.0], "RPBE": [-0.5, 0.54, 6.4, 7.4, 8.1], "bonds_at_the_saddle": "Si–F 2.67 Å", "log10_prefactor": 12.1}, {"step": "SiF2* + F* → SiF3*", "times": "3/2", "rev-vdW-DF2": [-0.21, 0.36, 8.6, 9.3, 9.8], "r²SCAN+rVV10": [-0.3, 0.35, 8.7, 9.4, 9.8], "optB88-vdW": [-0.24, 0.38, 8.5, 9.2, 9.6], "RPBE": [-0.12, 0.39, 8.3, 9.0, 9.5], "bonds_at_the_saddle": "F–Si 2.16 Å", "log10_prefactor": 12.5}, {"step": "SiF3* + F* → SiF4*", "times": "3/2", "rev-vdW-DF2": [0.46, 1.28, -1.2, 1.2, 2.9], "r²SCAN+rVV10": [0.44, 1.29, -1.2, 1.2, 2.9], "optB88-vdW": [0.44, 1.28, -1.1, 1.3, 3.0], "RPBE": [0.09, 1.17, 0.1, 2.3, 3.8], "bonds_at_the_saddle": "Si–F 1.73 Å", "log10_prefactor": 12.5}, {"step": "SiF4* → SiF4(g)", "times": "3/2", "rev-vdW-DF2": [0.22, 0.22, 12.9, 13.1, 13.1], "r²SCAN+rVV10": [0.28, 0.28, 12.4, 12.7, 12.9], "optB88-vdW": [0.3, 0.3, 12.1, 12.4, 12.7], "RPBE": [-0.09, 0.0, 13.0, 13.1, 13.1], "log10_prefactor": 15.0}, {"step": "Mo* → Mo(s)", "reaction_energy_eV": {"rev-vdW-DF2": -1.62, "r²SCAN+rVV10": -1.6, "optB88-vdW": -1.6, "RPBE": -1.41}}]}, {"dose": "SiH2Cl2", "sum": "Mo(s) + 21/2 SiH2Cl2(g) → MoSi2(s) + 7 SiHCl3(g) + 7 H2(g) + 3/2 Si*", "steps": [{"step": "SiH2Cl2(g) → SiH2Cl2*", "times": "21/2", "rev-vdW-DF2": [-1.37, 0.0, 4.9, 4.9, 4.8], "r²SCAN+rVV10": [-1.5, 0.0, 4.9, 4.9, 4.8], "optB88-vdW": [-1.27, 0.0, 4.9, 4.9, 4.8], "RPBE": [-0.47, 0.0, 4.9, 4.9, 4.7]}, {"step": "SiH2Cl2* → SiHCl2* + H*", "times": "21/2", "rev-vdW-DF2": [-0.76, 0.0, 12.4, 12.4, 12.4], "r²SCAN+rVV10": [-0.76, 0.01, 12.4, 12.4, 12.4], "optB88-vdW": [-0.81, 0.0, 12.4, 12.4, 12.4], "RPBE": [-0.77, 0.0, 12.5, 12.4, 12.4], "bonds_at_the_saddle": "Si–H 1.81 Å", "log10_prefactor": 12.4}, {"step": "SiHCl2* → SiCl2* + H*", "times": "21/2", "rev-vdW-DF2": [-0.11, 0.73, 5.9, 7.2, 8.2], "r²SCAN+rVV10": [-0.1, 0.77, 5.5, 6.9, 7.8], "optB88-vdW": [-0.11, 0.72, 6.0, 7.3, 8.2], "RPBE": [-0.09, 0.75, 5.7, 7.0, 8.0], "bonds_at_the_saddle": "Si–H 2.79 Å", "log10_prefactor": 13.7}, {"step": "SiCl2* → SiCl* + Cl*", "times": "7/2", "rev-vdW-DF2": [-0.33, 0.77, 4.4, 5.8, 6.8], "r²SCAN+rVV10": [-0.36, 0.87, 3.3, 4.9, 6.1], "optB88-vdW": [-0.3, 0.8, 4.1, 5.6, 6.6], "RPBE": [-0.22, 0.88, 3.2, 4.8, 6.0], "bonds_at_the_saddle": "Si–Cl 3.04 Å", "log10_prefactor": 12.6}, {"step": "SiCl* → Cl* + Si*", "times": "7/2", "rev-vdW-DF2": [-0.14, 0.93, 2.8, 4.6, 5.8], "r²SCAN+rVV10": [-0.13, 1.09, 1.2, 3.2, 4.6], "optB88-vdW": [-0.09, 0.94, 2.7, 4.5, 5.7], "RPBE": [0.01, 0.93, 2.9, 4.6, 5.8], "bonds_at_the_saddle": "Si–Cl 2.17 Å", "log10_prefactor": 12.8}, {"step": "SiCl2* + Cl* → SiCl3*", "times": "7", "rev-vdW-DF2": [0.82, 1.13, 0.7, 2.8, 4.2], "r²SCAN+rVV10": [0.86, 1.19, 0.0, 2.3, 3.8], "optB88-vdW": [0.83, 1.15, 0.5, 2.6, 4.1], "RPBE": [0.8, 0.99, 2.1, 4.0, 5.2], "bonds_at_the_saddle": "Si–Cl 2.43 Å", "log10_prefactor": 12.7}, {"step": "SiCl3* + H* → SiHCl3*", "times": "7", "rev-vdW-DF2": [1.29, 1.37, -1.4, 1.2, 3.0], "r²SCAN+rVV10": [1.29, 1.35, -1.2, 1.4, 3.1], "optB88-vdW": [1.19, 1.3, -0.7, 1.8, 3.5], "RPBE": [0.89, 1.11, 1.4, 3.5, 4.9], "bonds_at_the_saddle": "Si–H 1.55 Å", "log10_prefactor": 13.2}, {"step": "SiHCl3* → SiHCl3(g)", "times": "7", "rev-vdW-DF2": [0.38, 0.38, 12.2, 12.8, 13.1], "r²SCAN+rVV10": [0.41, 0.41, 12.0, 12.6, 12.9], "optB88-vdW": [0.47, 0.47, 11.3, 12.0, 12.5], "RPBE": [-0.36, 0.0, 13.0, 13.1, 13.1], "log10_prefactor": 16.1}, {"step": "1/2 Mo(s) + Si* → 1/2 MoSi2(s)", "times": "2", "reaction_energy_eV": {"rev-vdW-DF2": -0.9, "r²SCAN+rVV10": -0.98, "optB88-vdW": -0.83, "RPBE": -0.88}}, {"step": "2 H* → H2*", "times": "7", "note": "Its top is the highest of several saddles.", "rev-vdW-DF2": [1.01, 1.18, 2.1, 4.3, 6.0], "r²SCAN+rVV10": [1.17, 1.29, 0.9, 3.4, 5.2], "optB88-vdW": [0.96, 1.14, 2.5, 4.7, 6.3], "RPBE": [0.86, 1.11, 2.8, 5.0, 6.5], "bonds_at_the_saddle": "H–H 0.76 Å", "log10_prefactor": 14.8}, {"step": "H2* → H2(g)", "times": "7", "rev-vdW-DF2": [0.06, 0.06, 11.4, 11.4, 11.3], "r²SCAN+rVV10": [0.05, 0.05, 11.5, 11.4, 11.4], "optB88-vdW": [0.07, 0.07, 11.3, 11.2, 11.2], "RPBE": [-0.01, 0.0, 12.2, 12.0, 11.8], "log10_prefactor": 11.9}]}]}, "competing_reactions": {"fastest_steps_of_each_reactant_and_ligand": {"MoF6*": [{"step": "MoF6* + Si* → MoF5* + SiF*", "note": "Its top is the highest of several saddles.", "rev-vdW-DF2": [-1.9, 0.52, 7.8, 8.8, 9.5], "r²SCAN+rVV10": [-1.67, 0.99, 2.8, 4.7, 6.0], "optB88-vdW": [-1.89, 0.41, 9.0, 9.7, 10.3], "RPBE": [-1.3, 0.77, 5.2, 6.6, 7.6], "bonds_at_the_saddle": "Mo–F 1.92 Å, F–Si 2.66 Å", "log10_prefactor": 13.3}, {"step": "MoF6* → MoF5* + F*", "values": "as above"}, {"step": "MoF6* → MoF6(g)", "rev-vdW-DF2": [1.53, 1.53, -0.5, 2.2, 4.1], "r²SCAN+rVV10": [2.25, 2.25, -8.1, -4.1, -1.3], "optB88-vdW": [1.74, 1.74, -2.7, 0.4, 2.5], "RPBE": [0.79, 0.79, 7.4, 8.8, 9.7], "log10_prefactor": 15.7}], "SiH2Cl2*": [{"step": "SiH2Cl2* → SiHCl2* + H*", "values": "as above"}, {"step": "SiH2Cl2* → SiH2Cl2(g)", "rev-vdW-DF2": [1.37, 1.37, 2.3, 4.8, 6.5], "r²SCAN+rVV10": [1.5, 1.5, 1.0, 3.7, 5.6], "optB88-vdW": [1.27, 1.27, 3.4, 5.7, 7.2], "RPBE": [0.47, 0.47, 12.0, 12.8, 13.1], "log10_prefactor": 16.9}, {"step": "SiH2Cl2* → SiH2Cl* + Cl*", "rev-vdW-DF2": [-0.91, 1.06, 1.5, 3.4, 4.8], "r²SCAN+rVV10": [-0.88, 1.18, 0.2, 2.4, 3.9], "optB88-vdW": [-0.99, 1.09, 1.1, 3.1, 4.6], "RPBE": [-0.8, 1.19, 0.1, 2.3, 3.8], "bonds_at_the_saddle": "Cl–Si 2.88 Å", "log10_prefactor": 12.8}]}, "the_precursor_alone": {"about": "One dose and purge of the precursor on the clean face at 400 °C, in rev-vdW-DF2's simulation.", "gases_given_off_less_taken_up_per_nm2": {"MoF6(g)": -32, "MoF5(g)": 31, "SiF4(g)": 5.6, "MoF4(g)": 1.1}, "left_on_each_nm2": {"F*": 14}, "one_of_its_routes": "MoF6(g) → MoF5(g) + F*", "steps": [{"step": "MoF6(g) → MoF6*", "values": "as above"}, {"step": "MoF6* → MoF5* + F*", "values": "as above"}, {"step": "MoF5* → MoF5(g)", "rev-vdW-DF2": [2.6, 2.6, -7.8, -3.1, 0.1], "r²SCAN+rVV10": [2.86, 2.86, -10.6, -5.4, -1.9], "optB88-vdW": [2.7, 2.7, -8.9, -4.0, -0.7], "RPBE": [1.17, 1.17, 7.4, 9.4, 10.8], "log10_prefactor": 19.7}]}, "by_thermodynamics": {"about": "Each reactant's most favourable overall reaction by itself or with the film, whatever its rate, among the calculated solids and this network's gases, by rev-vdW-DF2's free energy at 300 °C.", "MoF6": {"reaction": "11/8 Mo5Si3(s) + MoF6(g) → 21/8 Mo3Si(s) + 3/2 SiF4(g)", "electronic energy, and free energy at 200, 300 and 400 °C with each gas at 1 bar, in eV": {"rev-vdW-DF2": [-5.05, -5.32, -5.37, -5.43], "r²SCAN+rVV10": [-5.55, -5.81, -5.87, -5.93], "optB88-vdW": [-5.17, -5.44, -5.49, -5.55], "RPBE": [-4.84, -5.1, -5.16, -5.22]}, "agreement": "The functionals agree on the sign at 300 °C, where they differ by up to 0.71 eV, or 13% of its mean size."}, "SiH2Cl2": {"reaction": "1/14 Mo5Si3(s) + SiH2Cl2(g) → 5/14 MoSi2(s) + 1/2 SiCl4(g) + H2(g)", "electronic energy, and free energy at 200, 300 and 400 °C with each gas at 1 bar, in eV": {"rev-vdW-DF2": [-0.37, -0.54, -0.57, -0.6], "r²SCAN+rVV10": [-0.38, -0.55, -0.58, -0.61], "optB88-vdW": [-0.26, -0.43, -0.46, -0.49], "RPBE": [-0.23, -0.4, -0.43, -0.46]}, "agreement": "The functionals agree on the sign at 300 °C, where they differ by up to 0.15 eV, or 29% of its mean size."}}, "decomposition_in_the_gas": {"method": "Single points in Gaussian bases in our DFT code, on PBE0-D3(BJ) structures, for the single steps that a search with the learned potential OrbMol-v2 found likeliest. Saddles have transition-state theory's rates, and bonds that break without one a ceiling, from rejoining at every collision. The rates are for 10 Pa of the vapour in 100 Pa of N2, and are forward ones alone, so less is lost where the products rejoin. Surfaces, chains and routes of several steps aren't counted, and can be far faster. Against 5 measured rates of silanes' and aluminium alkyls' eliminations at high pressure, the rates were off by a mean factor of 18.1 in ωB97M-V, 19.8 in PBE0-D3(BJ) and 86.0 in r²SCAN-D4. As free-energy barriers, in ωB97M-V, 8 differences between them of over 0.2 eV (0.68 on average) were 29% off, and 100% had the right sign. So ωB97M-V missed our pass mark (tenfold, with differences under 50% off and 85% right in sign). No transition metal's rate was checked, nor the slowing at low pressure. These rates aren't in the simulation.", "MoF6": {"fastest_at_400_°C": "MoF6 → MoF5 + F", "log10 of a ceiling on the calculated channels' forward rate per second at 200, 300 and 400 °C": {"ωB97M-V": [-19.4, -12.8, -8.2], "PBE0-D3(BJ)": [-20.0, -13.2, -8.6], "r²SCAN-D4": [-26.0, -18.2, -12.8], "ωB97M(2)": [-21.4, -14.5, -9.6], "CCSD(T)": [-19.9, -13.2, -8.6]}}, "SiH2Cl2": {"fastest_at_400_°C": "SiH2Cl2 → SiHCl + HCl", "log10 of the calculated channels' forward rate per second at 200, 300 and 400 °C": {"ωB97M-V": [-18.9, -13.3, -9.4], "PBE0-D3(BJ)": [-17.4, -12.1, -8.4], "r²SCAN-D4": [-18.2, -12.7, -8.9], "ωB97M(2)": [-19.7, -14.0, -10.0], "CCSD(T)": [-19.3, -13.6, -9.7]}}}}, "simulated_growth": {"about": "Simulated every 25 °C. Growth is the metal's atoms a nm² in the last cycle, and counts from 0.15. It's unlimited, as in chemical vapour deposition, if it's over 30 or if a dose of the precursor by itself still deposits over a quarter as much after 200 to 1,900 s of it, on the shared steps, which lack any traps or routes that this cycle's add. That deposit may then still be changing, by tenfold or more. What one reactant deposits otherwise is named at about that share, and etching is a net loss of the metal. Such rates assume an endless supply of gas. Self-limited growth needn't be saturated, since the cycle may clear the residues that stop a reactant by itself. A window is where growth is self-limited, the metal's share of the deposit is within 9 at.% of the film's, the precursor doesn't go on depositing with its residues, and no foreign solid is named. One is named only if it's favoured at the end of every dose (in unlimited growth, of the precursor's), among the elements and the incomplete set of compounds, nearly all binary, that were calculated. The face also has to hold over one atom a nm² of each of its foreign elements, even if only in whole ligands, so a solid may be favoured within a window too. Of several, the one that gains most for each of its atoms is named, though another may be more stable. Where the cycles swing, and no solid passes that test in all of them, one that passes it in over half of them is named. All four functionals put every checked deposition from a halide, a carbonyl or RuO4 too far uphill, by about half of its enthalpy's mean size, so a lack of growth, or etching, may be false even where they agree.", "doubt": "Whether the film grows up to 400 °C in rev-vdW-DF2 is reversed if a metal atom can join or leave the film with one halogen, as at a kink. In rev-vdW-DF2 at 250 to 400 °C a dose converts or removes nearly all of the main solid in the one layer within reach, so with a deeper reach it might go on. Near or below the simulated amounts of F*, DFT's layers rebuild the face or react, so their saturation is unsure, and a real face may go on reacting.", "rev-vdW-DF2": {"outcomes": {"50 °C": "no growth of Mo5Si3, with solid MoCl2 favoured", "75 to 225 °C": "no growth of Mo5Si3", "250 to 275 °C": "no growth of Mo5Si3; a dose converts or removes nearly all of the main solid within reach, so the amounts may depend on that assumed depth", "300 to 650 °C": "self-limited growth, off the film's composition; a dose converts or removes nearly all of the main solid within reach, so the amounts may depend on that assumed depth"}, "°C": [100, 150, 200, 250, 300, 350, 400], "Mo in a cycle": [0, 0, 0, 0.0077, 0.15, 4.6, 7.7], "Si in a cycle": [0, 0.0098, 0, 0.015, 0.3, 9.3, 15], "Mo from the precursor alone": [0, 0, 0, 0, 0, 0, 0], "at_275_°C_where_the_cycles_give_no_growth": {"left_on_each_nm2": {"Cl*": 1.8, "SiCl2*": 1.5, "Si*": 1.5, "SiCl*": 0.83}, "most_limiting_step": "2 H* → H2*, in the dose and purge of SiH2Cl2. Its barrier on the bare face is 1.18 eV. Made ten times faster both ways, it raises the growth a few cycles later from 0.03 to 7.8, the most of 45 tried that pile up no residue. Over the last 20 of 200 more cycles the mean growth is 3.9 with that haste, and 0.03 without."}}, "r²SCAN+rVV10": {"outcomes": {"50 to 100 °C": "no growth of Mo5Si3, with solid MoCl2 favoured", "125 to 275 °C": "no growth of Mo5Si3", "300 to 325 °C": "no growth of Mo5Si3; a dose converts or removes nearly all of the main solid within reach, so the amounts may depend on that assumed depth", "350 to 650 °C": "self-limited growth, off the film's composition; a dose converts or removes nearly all of the main solid within reach, so the amounts may depend on that assumed depth"}, "°C": [100, 150, 200, 250, 300, 350, 400], "Mo in a cycle": [0, 0, 0, 0, 0, 0.19, 0.52], "Si in a cycle": [0, 0, 0, 0, 0, 0.37, 1.1], "Mo from the precursor alone": [0, 0, 0, 0, 0, 0, 0], "at_325_°C_where_the_cycles_give_no_growth": {"left_on_each_nm2": {"Si*": 9.5, "SiCl*": 0.78, "SiCl2*": 0.23, "Cl*": 0.12}, "most_limiting_step": "MoF* → Mo* + F*, in the dose and purge of MoF6. Its barrier on the bare face is 1.46 eV. Made ten times faster both ways, it raises the growth a few cycles later from 0.066 to 0.27, the most of 44 tried that pile up no residue. Over the last 20 of 200 more cycles the mean growth is 0.27 with that haste, and 0.066 without. It makes a bare adatom, which real growth may not need."}}, "optB88-vdW": {"outcomes": {"50 to 275 °C": "no growth of Mo5Si3, with solid MoCl2 favoured", "300 °C": "no growth of Mo5Si3; a dose converts or removes nearly all of the main solid within reach, so the amounts may depend on that assumed depth", "325 to 650 °C": "self-limited growth, off the film's composition; a dose converts or removes nearly all of the main solid within reach, so the amounts may depend on that assumed depth"}, "°C": [100, 150, 200, 250, 300, 350, 400], "Mo in a cycle": [0, 0, 0, 0, 0.008, 2.6, 4.2], "Si in a cycle": [0, 0, 0, 0, 0.016, 5.2, 8.5], "Mo from the precursor alone": [0, 0, 0, 0, 0, 0, 0], "still_changing_in_the_last_cycle": "275 °C", "at_300_°C_where_the_cycles_give_no_growth": {"left_on_each_nm2": {"Cl*": 1.8, "Si*": 1.4, "SiCl2*": 0.86, "SiCl*": 0.59}, "most_limiting_step": "SiCl3* + H* → SiHCl3*, in the dose and purge of SiH2Cl2. Its barrier on the bare face is 1.30 eV. Made ten times faster both ways, it raises the growth a few cycles later from 0.008 to 2.1, the most of 46 tried that pile up no residue. Over the last 20 of 200 more cycles the mean growth is 2.1 with that haste, and 0.008 without."}}, "RPBE": {"outcomes": {"50 to 150 °C": "no growth of Mo5Si3, with solid MoCl2 favoured", "175 to 375 °C": "no growth of Mo5Si3", "400 to 450 °C": "self-limited growth; a dose converts or removes nearly all of the main solid within reach, so the amounts may depend on that assumed depth", "475 °C": "self-limited growth, off the film's composition; a dose converts or removes nearly all of the main solid within reach, so the amounts may depend on that assumed depth", "500 to 650 °C": "etching; a dose converts or removes nearly all of the main solid within reach, so the amounts may depend on that assumed depth"}, "°C": [100, 150, 200, 250, 300, 350, 400], "Mo in a cycle": [0, 0, 0, 0, 0, 0.006, 0.17], "Si in a cycle": [0, 0, 0, 0, -0.011, 0, 0.081], "Mo from the precursor alone": [0, 0, 0, 0, 0, 0, 0], "where_the_film_loses_almost_only_Si,_which_can't_last": "300 °C", "where_the_layer_swings_from_cycle_to_cycle_so_that_the_last_ones'_mean_is_given": "500 to 525 °C", "at_375_°C_where_the_cycles_give_no_growth": {"left_on_each_nm2": {"Cl*": 3.8}, "most_limiting_step": "Cl* + H* → HCl*, in the dose and purge of SiH2Cl2. Its barrier on the bare face is 1.82 eV. Made ten times faster both ways, it raises the growth a few cycles later from 0.088 to 0.87, the most of 33 tried that pile up no residue. Over the last 20 of 200 more cycles the mean growth is 0.87 with that haste, and 0.088 without."}}, "rev-vdW-DF2, if every adsorbate crowds every other": {"50 to 275 °C": "no growth of Mo5Si3", "300 to 325 °C": "no growth of Mo5Si3, with solid MoCl2 favoured", "350 to 400 °C": "no growth of Mo5Si3", "425 to 575 °C": "self-limited growth, off the film's composition; a dose converts or removes nearly all of the main solid within reach, so the amounts may depend on that assumed depth", "600 to 650 °C": "no growth of Mo5Si3"}, "rev-vdW-DF2, if a metal atom can join or leave the film with one halogen, as at a kink": {"50 to 75 °C": "no growth of Mo5Si3, with solid MoCl2 favoured", "100 °C": "self-limited growth, off the film's composition, with solid MoCl2 favoured", "125 to 200 °C": "self-limited growth, off the film's composition", "250 to 375 °C": "self-limited growth, off the film's composition; a dose converts or removes nearly all of the main solid within reach, so the amounts may depend on that assumed depth", "400 to 650 °C": "etching; a dose converts or removes nearly all of the main solid within reach, so the amounts may depend on that assumed depth"}}, "one_simulated_cycle": {"about": "Cycle 3 of rev-vdW-DF2's simulation at 350 °C, on each nm². Only the largest amounts are given.", "doses": [{"dose": "MoF6", "gases_given_off_less_taken_up": {"MoF6(g)": -48, "MoF5(g)": 42, "SiF4(g)": 15, "MoF4(g)": 1.3}, "left_after_its_purge": {"F*": 14, "Cl*": 0.93}, "change_in_solids": {"Mo(s)": 9.6, "MoSi2(s)": -5.0}}, {"dose": "SiH2Cl2", "gases_given_off_less_taken_up": {"SiH2Cl2(g)": -390000, "H2(g)": 390000, "SiCl2(g)": 390000, "SiHCl3(g)": 130, "SiH3Cl(g)": 70, "SiF4(g)": 1.9, "SiF2(g)": 1.7}, "left_after_its_purge": {"Si*": 4.6, "Cl*": 0.67, "SiCl*": 0.21}, "change_in_solids": {"MoSi2(s)": 9.6, "Mo(s)": -9.6}}]}, "simulated_window_up_to_400_°C": {"rev-vdW-DF2": "none", "r²SCAN+rVV10": "none", "optB88-vdW": "none", "RPBE": "400 °C", "agreement": "The functionals disagree on whether there is one.", "rev-vdW-DF2, if every adsorbate crowds every other": "none", "rev-vdW-DF2, if a metal atom can join or leave the film with one halogen, as at a kink": "225 °C", "self-limited growth, without the window's other conditions": {"rev-vdW-DF2": "300 to 400 °C", "r²SCAN+rVV10": "350 to 400 °C", "optB88-vdW": "325 to 400 °C", "RPBE": "400 °C"}}}